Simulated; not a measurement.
{"formula": "Sr2Si", "space_group": "P6_3/mmc", "property": "orbital make-up of the electronic states", "method": {"name": "r²SCAN, with Löwdin's projections of the states", "program": "our DFT code", "known_error": "In our tests on 61 crystals, our DFT code and VASP agreed within 0.05 eV on a centre and 1 point on a share nine times in ten, but another choice of orbitals often changes a share by 10 to 60% of itself, and typically moves a centre by 0.1 eV, or by 0.3 for an early metal's d and 0.7 for a metal's p."}, "notes": ["Our DFT code projects the states on free atoms' orbitals, made orthogonal by Löwdin's method, and our own script averages over energy, so counts and shares are approximate.", "A shell's centre is the mean energy of the middle 80% of its filled states, over all its element's atoms, and its marks are the means around their 10% and 90% points. Its count includes its share of the bonds, so a formally empty shell has one too.", "Energies are from the Fermi level, and states are counted down to −17 eV. A shell may have gaps between its marks, so its centre is a mean and needn't be a level. Weight in a distant band can pull a mark far out, and the centre too.", "Densities of states are of both spins, and are converged to about 5%, except beside narrow peaks and in dips. Those at the Fermi level are averaged over about 0.1 eV, so beside a steep edge they take in its tail.", "The rest of the states lies in shells that aren't named, such as most elements' outer s, or in no orbital, as between the atoms. Most metals' empty p shells aren't projected on, so their neighbours' counts and shares take in part of that weight.", "The empty d shell of Sr is projected on for the shares, and not for the counts.", "The d shell of Sr is wide enough to take in part of the neighbours' states, so its weight at the Fermi level can be too high."], "structure": {"cell": {"a": 5.394, "c": 7.541}, "sites": [["Sr", "2a", 0, 0, 0], ["Sr", "2c", "1/3", "2/3", 0.25], ["Si", "2d", "1/3", "2/3", 0.75]], "relaxed_in": "r²SCAN", "starting_structure": "a calculated one from the Materials Project"}, "values": {"filled_shells": {"Si 3p": {"electrons_per_atom": 4.3, "centre_eV": -1.53, "lower_mark_eV": -2.5, "upper_mark_eV": -0.9}}, "states_at_the_fermi_level_per_eV_per_atom": 0.043, "mean_states_per_eV_per_atom_in_ranges_from_the_fermi_level": {"−1.5 to 0 eV": 0.69, "−0.3 to 0 eV": 0.023, "0 to 0.3 eV": 0.08, "0 to 1.5 eV": 0.63}, "shares_at_the_fermi_level_percent": {"Sr 4d": 74, "Si 3p": 14, "the rest": 12}, "states_at_the_fermi_level_per_eV_per_atom_of_its_element": {"Sr 4d": 0.047, "Si 3p": 0.018}}, "ground_state": {"method": "r²SCAN", "program": "our DFT code", "energy_above_hull_meV_per_atom": 81, "magnetic_order": "none"}, "notes_on_the_results": {"notes": ["Within 1.5 eV of the Fermi level the density of states, per eV and atom and averaged over about 0.1 eV, is highest (1.99) at −1.15 eV. It stays above half of that from −1.58 to −0.93 eV, which reaches beyond those 1.5 eV. Within 1.5 eV of the Fermi level it is lowest (0.022) at −0.15 eV.", "The remaining notes are on the crystal's structure and ground state.", "The crystal lies 81 meV per atom above another structure of this formula, a measured one (COD 1520913) in space group Pnma."]}, "run_times": {"this_property": ["Our DFT code, r²SCAN single point with density of states, 2 runs (6 atoms, 320 k-points, 1,764-point k-mesh for the density of states): 11 to 12 s each on 4 vCPUs (AMD EPYC).", "Of these, the runs added for the analysis of the shells (methods run: r²SCAN) used 44 vCPU-seconds.", "Of these, the runs added for the analysis of the Fermi level (methods run: r²SCAN) used 48 vCPU-seconds.", "A calculation may also rest on runs that weren't added for it."]}}